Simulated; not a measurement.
{"material": "A free film of rutile (P4₂/mnm) GeO2 with (110) faces, 4 layers of cations thick, in a 2×1 cell, at its crystal's own lattice, with 1 × (O added as a peroxide) on each face of the cell", "series": ["A free film of rutile (P4₂/mnm) GeO2 with (110) faces, 4 layers of cations thick, in a 2×1 cell, at its crystal's own lattice, with both faces ended alike. What changes is the ending."], "method": "Plane-wave PAW DFT in VASP 6.6.1, with static nuclei and a 600 eV cutoff, on a neutral periodic film of Ge16O34 with 14 Å of vacuum and a dipole correction. It was cut from the crystal's r²SCAN+rVV10 structure (indexed on a cell of 4.404, 4.404 and 2.875 Å at 90.0°, 90.0° and 90.0°), with a face of 5.749 × 6.228 Å at 90.0°. Energies are on a 3×3 k-mesh. Levels are on a 3×4 one with Γ, which can miss a band's edge, and so are HSE06's energies, as differences from r²SCAN+rVV10's. One-shot HSE06 is HSE06's energy and levels on r²SCAN+rVV10's orbitals, without self-consistency. There is no vibrational energy, substrate or electrode. The learned potential PET-MAD, with an electrostatic term of ours, relaxed 369 arrangements of a face on 1 cut of the crystal, with the inside held, and then 42 whole films. With its steps, r²SCAN+rVV10 relaxed 4 structures, and this is the lowest that keeps the phase. The others ended +0.02, +0.06 and +0.07 eV from it. No larger cell was searched, and no other phase unless the film fell into it. Its cations were cut only as they can be in the face's smallest cell. Every atom was free, with no symmetry. The other functionals' values are single points on that structure and on its crystal's. By our own marks, a film keeps its phase if at most a twentieth of its middle layers' bonds break, as few are new, and as vectors they lie within 0.35 Å of the crystal's on average. A bond that moves by over 1.2 Å counts as broken.", "known_errors": ["We have no measured energy for this sort of ending.", "The crystals' ionisation energies in HSE06, one-shot or self-consistent, against 9 from photoemission on oxides and GaN: 7% off on average (our mark is 10%), and 3 are too large in size; the changes between them are 71% off (mark 50%), and 24 of 27 go the right way. This missed our marks.", "A search with twice the effort, from another seed, found a lower form, by over 0.02 J/m², in 3 of 34 films with an ending or moved ions that keep their phase. The largest gain was 0.09 J/m², or 8% of their mean surface energy.", "The records give the forms so found, but a film with no such start may have missed as much.", "In PBEsol, Quantum ESPRESSO's energies for each area differ from VASP's by 1.1% on average, in 82 of our bare films.", "On average over the 15 of our bare GeO2 films that had both, one-shot HSE06 differs from self-consistent HSE06 by 0.5% in the energy for each area, +0.01 eV (+0.1%) in the ionisation energy and -0.02 eV (-0.6%) in the gap."], "thickness_at_the_crystal's_density_nm": 1.25, "r²SCAN+rVV10_phase": "Of the 60 bonds that its middle has as cut, it has broken 0, and it has made 0 new. As vectors they lie 0.13 Å from the crystal's. The coordination there is 6.0. So it keeps its phase.", "energies": {"about": "The film's energy over that of its crystal and the gases, for the area of its two faces, so it's their mean. The cell takes up 1 O2, as free molecules at 0 K.", "surface_energy_J_per_m2": {"r²SCAN+rVV10": 1.962, "r²SCAN": 1.756, "PBEsol": 1.49, "LDA": 1.644, "one-shot HSE06": 1.713, "spread_as_percent_of_the_main_value": 24}, "the_compound's_usual_phase": "rutile (P4₂/mnm)", "the_film's_energy_over_that_phase's_crystal_and_the_gases_meV_per_cation": {"r²SCAN+rVV10": 548.1, "r²SCAN": 490.5, "PBEsol": 416.3, "LDA": 459.4, "one-shot HSE06": 478.7}, "coverage": "2.79 × (O added as a peroxide) per nm²", "energy_of_the_change_from_the_bare_film_eV": {"for": "each (O added as a peroxide)", "r²SCAN+rVV10": 1.205, "r²SCAN": 1.338, "PBEsol": 1.098, "LDA": 0.823, "one-shot HSE06": 1.534, "methods_agree_on_the_sign": "yes"}}, "r²SCAN+rVV10_stress": {"about": "The film's stress beyond its crystal's, as the mean of its two faces. It's positive where a face would shrink, and x is along the cell's first axis.", "surface_stress_N_per_m": {"xx": 2.37, "yy": 2.96, "xy": 0.0}}, "levels_eV": {"the_top's_vacuum_over_the_bottom's": {"r²SCAN+rVV10": 0.0, "r²SCAN": 0.0, "PBEsol": 0.0, "LDA": 0.0}, "about_the_edges": "Against the vacuum beside each face. The film's own edges are its last filled and first empty levels, wherever in the film they lie. The crystal's edges are those of the bulk, placed by the mean potential at the middle layers' cations, so they leave out surface states and confinement.", "the_film's_own_edges": {"r²SCAN+rVV10": {"top": {"ionisation_energy": 8.22, "electron_affinity": 6.13}, "bottom": {"ionisation_energy": 8.23, "electron_affinity": 6.14}, "gap": 2.09}, "one-shot HSE06": {"top": {"ionisation_energy": 9.16, "electron_affinity": 5.82}, "bottom": {"ionisation_energy": 9.16, "electron_affinity": 5.82}, "gap": 3.34}}, "the_crystal's_edges": {"r²SCAN+rVV10": {"top": {"ionisation_energy": 8.67, "electron_affinity": 6.2}, "bottom": {"ionisation_energy": 8.67, "electron_affinity": 6.21}, "gap": 2.46}, "one-shot HSE06": {"top": {"ionisation_energy": 9.56, "electron_affinity": 5.88}, "bottom": {"ionisation_energy": 9.56, "electron_affinity": 5.88}, "gap": 3.68}}, "change_in_the_crystal's_ionisation_energy_from_the_bare_film_as_the_faces'_mean": {"r²SCAN+rVV10": 0.13, "one-shot HSE06": 0.13, "methods_agree_on_the_sign": "yes"}, "a_triplet's_energy_over_this_state_in_r²SCAN+rVV10": "about 3.1. "}, "r²SCAN+rVV10_structure": {"about": "Coordinations are Hoppe's effective ones, with their weighted bond lengths. An anion's charge is Bader's, with its hydrogens'. A face's anions are those down to 1.2 Å under its outer layer of cations.", "space_group_within_0.05_A": "P2/m", "its_cut_leaves_two_like_faces": true, "the_crystal": {"coordination": 6.0, "bond_A": 1.887, "bader_charge_e": 2.6, "anions": ["8 O on 3 cations at 1.89 Å, -1.30 e"]}, "layers_of_cations_from_the_top": {"coordination": [5.6, 6.0, 6.0, 5.6], "bond_A": [1.897, 1.89, 1.89, 1.897], "bader_charge_e": [2.5, 2.58, 2.58, 2.5]}, "spacings_between_them_A": [3.121, 3.121, 3.121], "their_changes_from_the_crystal's_percent": [0.2, 0.2, 0.2], "each_face's_anions_and_any_foreign_ones_inside": {"top": ["1 O on 2 cations at 1.79 Å, -1.19 e", "5 O on 3 cations at 1.92 Å, -1.26 e", "1 O of a peroxide on 1 cation at 1.94 Å, -0.52 e", "1 O of a peroxide on 2 cations at 1.98 Å, -0.69 e"], "bottom": ["1 O on 2 cations at 1.79 Å, -1.19 e", "5 O on 3 cations at 1.92 Å, -1.26 e", "1 O of a peroxide on 1 cation at 1.94 Å, -0.52 e", "1 O of a peroxide on 2 cations at 1.98 Å, -0.69 e"]}, "cell_A": [[5.749, 0.0, 0.0], [0.0, 6.228, 0.0], [0.0, 0.0, 26.8]], "fractional_positions": {"O": "0.0006 0.7076 0.7380; 0.0005 0.9353 0.7225; 0.5005 0.0023 0.7204; 0.2453 0.3337 0.6860; 0.7556 0.3337 0.6860; 0.7318 0.7090 0.6646; 0.2690 0.7090 0.6645; 0.0004 0.0322 0.6331; 0.5004 0.0466 0.6285; 0.0004 0.4950 0.6036; 0.5004 0.4802 0.6004; 0.7499 0.8106 0.5617; 0.2509 0.8106 0.5617; 0.2464 0.1988 0.5549; 0.7544 0.1988 0.5549; 0.5004 0.5125 0.5121; 0.0004 0.5161 0.5118; 0.0004 0.9847 0.4882; 0.5004 0.9882 0.4879; 0.2464 0.3020 0.4451; 0.7543 0.3020 0.4451; 0.7498 0.6901 0.4383; 0.2509 0.6901 0.4383; 0.5003 0.0204 0.3996; 0.0003 0.0057 0.3964; 0.5003 0.4539 0.3715; 0.0003 0.4683 0.3669; 0.7318 0.7915 0.3355; 0.2689 0.7915 0.3354; 0.7555 0.1667 0.3140; 0.2452 0.1667 0.3140; 0.5003 0.4980 0.2796; 0.0003 0.5650 0.2775; 0.0003 0.7928 0.2620", "Ge": "0.7394 0.0086 0.6775; 0.2615 0.0086 0.6775; 0.0004 0.5416 0.6767; 0.5004 0.5046 0.6672; 0.0004 0.0051 0.5606; 0.5004 0.0081 0.5589; 0.2463 0.5044 0.5567; 0.7545 0.5044 0.5567; 0.7544 0.9965 0.4433; 0.2463 0.9964 0.4433; 0.5003 0.4927 0.4411; 0.0003 0.4957 0.4394; 0.5003 0.9958 0.3328; 0.0003 0.9588 0.3233; 0.7393 0.4918 0.3225; 0.2614 0.4918 0.3225"}}, "run_times": ["a crystal's r²SCAN+rVV10 relaxation in VASP, with steps from PET-MAD, 2 runs (6 to 12 atoms): 347 to 884 s each on 16 vCPUs (AMD EPYC).", "a search of the faces with the learned potential PET-MAD, 5 runs (24 to 50 atoms): 70 to 154 s each on 16 vCPUs (AMD EPYC, Intel Xeon).", "a film's r²SCAN+rVV10 relaxation in VASP, with steps from PET-MAD, 5 runs (24 to 50 atoms): 463 to 1,053 s each on 16 vCPUs (AMD EPYC, Intel Xeon).", "relaxations with the learned potential PET-MAD (50 atoms): 17 s on 8 vCPUs (AMD EPYC).", "a film's single points in VASP, in r²SCAN+rVV10, r²SCAN, PBEsol and the LDA, with Bader's charges by critic2, 2 runs (24 to 50 atoms): 715 to 1,522 s each on 16 vCPUs (AMD EPYC, Intel Xeon).", "a film's r²SCAN+rVV10 single point in VASP, as a triplet (50 atoms): 2,544 s on 16 vCPUs (AMD EPYC).", "a film's one-shot HSE06 single point in VASP, after one in r²SCAN+rVV10, 2 runs (24 to 50 atoms): 902 to 2,275 s each on 16 vCPUs (AMD EPYC).", "a crystal's single points in VASP, in r²SCAN+rVV10, r²SCAN, PBEsol and the LDA, with Bader's charges by critic2, 2 runs (6 to 12 atoms): 170 to 456 s each on 8 vCPUs (AMD EPYC, Intel Xeon).", "a crystal's one-shot HSE06 single point in VASP, after one in r²SCAN+rVV10, 3 runs (6 to 12 atoms): 287 to 627 s each on 16 vCPUs (AMD EPYC, Intel Xeon).", "a crystal's single points in VASP, in r²SCAN+rVV10, r²SCAN, PBEsol and the LDA, with Bader's charges by critic2 (6 atoms): 267 s on 16 vCPUs (AMD EPYC).", "a molecule's r²SCAN+rVV10 relaxation in VASP, with steps from PET-MAD, and its single points in the other functionals (2 atoms): 832 s on 16 vCPUs (AMD EPYC)."]}